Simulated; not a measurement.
{"formula": "Ca2InSnN", "space_group": "P4/mmm", "property": "band gap", "method": {"name": "HSE06, without phonons or spin–orbit coupling, but for the values that name the coupling", "program": "dft", "known_error": "In our tests HSE06 closed several narrow gaps, of up to 0.3 eV, and an optical one of 0.75 eV. A zero can also be false where the real crystal has a lower symmetry."}, "notes": ["The calculation keeps the crystal's symmetry, so it could miss a gap that needs orbitals or charges to order, or atoms to pair."], "values": {"band_gap_eV": 0.0, "band_gap_with_spin_orbit_eV": 0.0}, "structure": {"cell": {"a": 4.824, "c": 4.672}, "sites": [["Ca", "2e", 0, 0.5, 0.5], ["In", "1a", 0, 0, 0], ["Sn", "1c", 0.5, 0.5, 0], ["N", "1b", 0, 0, 0.5]], "relaxed_in": "r²SCAN", "starting_structure": "a calculated one from the Alexandria database"}, "ground_state": {"method": "r²SCAN", "program": "dft", "energy_above_hull_meV_per_atom": 86, "band_gap_eV": 0.0, "band_gap_with_spin_orbit_eV": 0.0, "magnetic_order": "none"}, "notes_on_the_results": {"notes": ["When HSE06 is made self-consistent with spin–orbit coupling, there is still no gap."]}, "run_times": {"this_property": ["HSE06 single point with band energies (5 atoms, 128 k-points, bands at 9 k-points): 10 s on 16 vCPUs (AMD EPYC).", "r²SCAN+SOC single point with band energies (5 atoms, 250 k-points, with a search for the band edges over many further k-points): 6 s on 16 vCPUs (AMD EPYC).", "HSE06+SOC single point with band energies (5 atoms, 128 k-points, bands at 5 k-points): 93 s on 16 vCPUs (AMD EPYC).", "Together these used 29 vCPU-minutes."]}}